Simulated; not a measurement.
{"formula": "Mg5ZrAu6", "space_group": "Immm", "property": "relaxed structure and formation energy", "method": {"name": "r²SCAN", "program": "our DFT code", "known_error": "On alloys and other crystals with few anions or none in our tests, it missed measured formation enthalpies by 0.05 eV per atom and volumes by 1.5% on average. Its competing phases and elements may have used any of our builds. Put on one zero, their energies agreed within 0.13 meV per atom in nine of ten, but about one magnetic run in fifty ended in another state."}, "notes": ["A learned potential took the relaxation's first steps, and DFT finished it. No distortion of lower symmetry was looked for, except any that an order of spins or orbitals brings, so the crystal may be unstable against one.", "The values with spin–orbit coupling rest on a further run, with no atom moved. All the others leave it out. In our tests on six compounds, our DFT code and VASP differed by 0.01 eV per atom on average in the coupling's effect on the formation energy.", "The hull is built from a list of measured and predicted phases of these elements, in the same method. Most of those were relaxed by a learned potential and then loosely by DFT, which in a few left the potential's cell as it was.", "In our tests the cohesive energies of 22 transition metals missed by 0.4 eV per atom on average, and a compound carries its elements' errors in proportion.", "The states at the Fermi level are averaged over about 0.1 eV.", "A label such as Mg1 counts that element's sites, in the structure's order.", "The formation energy is relative to hcp Mg, ω-Zr (lower in r²SCAN than its usual form) and fcc Au.", "Our list of phases has no other structure of this formula, so none was compared."], "values": {"formation_energy_eV_per_atom": -0.591, "energy_above_hull_meV_per_atom": 31, "cohesive_energy_eV_per_atom": 3.49, "band_gap_eV": 0.0, "states_at_fermi_level_per_eV_per_atom": 0.38, "unenhanced_sommerfeld_coefficient_mJ_per_K2_per_mol_of_atoms": 0.89, "density_g_per_cm3": 10.67, "volume_Å3_per_atom": 18.08, "magnetic_order": "none", "formation_energy_with_spin_orbit_eV_per_atom": -0.607, "band_gap_with_spin_orbit_eV": 0.0, "states_at_fermi_level_with_spin_orbit_per_eV_per_atom": 0.35, "dimensions_of_bonding": 3, "is_polar": false, "nearest_neighbours_Å": {"Mg–Au": 2.84, "Zr–Au": 2.86}, "neighbours": {"Mg1": "8 Au (4 at 2.84 and 4 at 2.87 Å), 2 Zr at 3.30 Å and 4 Mg at 3.32 Å", "Mg2": "8 Au (2 at 2.85, 4 at 2.87 and 2 at 2.88 Å), 4 Mg (2 at 3.28 and 2 at 3.30 Å) and 2 Zr at 3.33 Å", "Mg3": "8 Au (4 at 2.85 and 4 at 2.88 Å) and 6 Mg (2 at 3.28, 2 at 3.30 and 2 at 3.32 Å)", "Zr": "8 Au at 2.86 Å and 6 Mg (2 at 3.30 and 4 at 3.33 Å)", "Au1": "2 Zr at 2.86 Å, 6 Mg (2 at 2.87 and 4 at 2.88 Å) and 6 Au (1 at 3.28, 4 at 3.29 and 1 at 3.33 Å)", "Au2": "7 Mg at 2.84 to 2.88 Å, 1 Zr at 2.86 Å and 6 Au at 3.27 to 3.34 Å"}, "lowest_mixture_of_other_formulas": [{"formula": "MgAu", "space_group": "Pm-3m", "share_of_atoms": 0.667, "formation_energy_eV_per_atom": -0.61, "structure_is_from": "the Materials Project"}, {"formula": "MgZrAu2", "space_group": "Fm-3m", "share_of_atoms": 0.333, "formation_energy_eV_per_atom": -0.644, "structure_is_from": "the Materials Project"}], "energy_above_that_mixture_meV_per_atom": 31}, "structure": {"cell": {"a": 4.676, "b": 6.61, "c": 14.038}, "sites": [["Mg", "2a", 0, 0, 0], ["Mg", "4i", 0, 0, 0.3315], ["Mg", "4j", 0.5, 0, 0.1674], ["Zr", "2d", 0.5, 0, 0.5], ["Au", "4h", 0, 0.2483, 0.5], ["Au", "8l", 0, 0.2471, 0.1653]], "relaxed_in": "r²SCAN", "before_relaxation": {"source": "a calculated one from the Alexandria database", "space_group": "C2/m", "cell": {"a": 14.866, "b": 6.672, "c": 4.717, "beta": 107.84}, "sites": [["Mg", "2a", 0, 0, 0], ["Mg", "4i", 0.168, 0, 0.6681], ["Mg", "4i", 0.3325, 0, 0.333], ["Zr", "2b", 0, 0.5, 0], ["Au", "4h", 0, 0.2492, 0.5], ["Au", "8j", 0.1657, 0.2457, 0.1664]]}}, "notes_on_the_results": {"notes": ["The crystal's relaxation began in space group C2/m with 12 atoms in the primitive cell, and ended within 0.03 Å of the higher symmetry of space group Immm.", "No lower state came from starting with parallel or opposed spins."]}, "run_times": {"relaxation_and_ground_state": ["The learned potential PET-MAD, first guess at the structure, which DFT may not use (12 atoms): 10 s on 4 vCPUs (Intel Xeon).", "Our DFT code, r²SCAN single point, 2 runs (12 atoms): 19 s (144 k-points, light settings) and 27 s (48 k-points, spin-polarised) on 4 vCPUs (Intel Xeon).", "Our DFT code, r²SCAN single point, 9 runs (light settings): from 9 s (12 atoms, 144 k-points, spin-polarised) to 54 s (24 atoms, 120 k-points, spin-polarised) on 16 vCPUs (Intel Xeon), summing to 3.7 min.", "Our DFT code, r²SCAN relaxation, 2 runs (12 atoms): 20 s (200 k-points, 6 steps) and 28 s (432 k-points, 4 steps) on 16 vCPUs.", "Our DFT code, r²SCAN single point with band energies (12 atoms, 192 k-points, bands at 286 k-points): 26 s on 16 vCPUs (Intel Xeon).", "Our DFT code, r²SCAN single point with density of states (12 atoms, 72 k-points, 576-point k-mesh for the density of states): 10 s on 16 vCPUs (Intel Xeon).", "Our DFT code, r²SCAN+SOC single point with density of states (12 atoms, 72 k-points, 576-point k-mesh for the density of states): 36 s on 16 vCPUs (Intel Xeon).", "Together these used 95 vCPU-minutes."]}}